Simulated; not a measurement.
{"formula": "CaRhSn2", "space_group": "Cmcm", "property": "relaxed structure and formation energy", "method": {"name": "r²SCAN", "program": "dft", "known_error": "On alloys and other crystals with few anions or none in our tests, it missed measured formation enthalpies by 0.05 eV per atom and volumes by 1.5% on average."}, "notes": ["A learned potential took the relaxation's first steps, and DFT finished it. No distortion of lower symmetry was looked for, except any that an order of spins or orbitals brings, so the crystal may be unstable against one.", "The values with spin–orbit coupling rest on a further run, with no atom moved. All the others leave it out.", "The hull is built from a list of measured and predicted phases of these elements, in the same method. Most of those were relaxed by a learned potential and then loosely by DFT, which in a few left the potential's cell as it was.", "In our tests the cohesive energies of 22 transition metals missed by 0.4 eV per atom on average, and a compound carries its elements' errors in proportion.", "The states at the Fermi level are averaged over about 0.1 eV.", "The formation energy is relative to fcc Ca, fcc Rh and grey Sn.", "Our list of phases has no other structure of this formula, so none was compared.", "r²SCAN puts grey tin, the reference for Sn, about 0.1 eV per atom too far below white tin, the metal (against the real difference in Mehl et al., arXiv:2010.07168). So a metal's formation energy can be about 0.1 eV too high for each Sn atom, as our fit to measured intermetallics also finds, with a wide scatter. That changes its energy above the hull only where elemental Sn is a competing phase."], "values": {"formation_energy_eV_per_atom": -0.697, "energy_above_hull_meV_per_atom": 0, "cohesive_energy_eV_per_atom": 4.21, "band_gap_eV": 0.0, "states_at_fermi_level_per_eV_per_atom": 0.35, "unenhanced_sommerfeld_coefficient_mJ_per_K2_per_mol_of_atoms": 0.83, "density_g_per_cm3": 7.11, "volume_Å3_per_atom": 22.21, "magnetic_order": "none", "formation_energy_with_spin_orbit_eV_per_atom": -0.695, "band_gap_with_spin_orbit_eV": 0.0, "states_at_fermi_level_with_spin_orbit_per_eV_per_atom": 0.36, "dimensions_of_bonding": 3, "is_polar": false, "nearest_neighbours_Å": {"Rh–Sn": 2.72, "Ca–Rh": 3.01}, "neighbours": {"Ca": "3 Rh (1 at 3.01 and 2 at 3.28 Å) and 10 Sn (4 at 3.23, 2 at 3.48 and 4 at 3.52 Å)", "Rh": "6 Sn (2 at 2.72 and 4 at 2.75 Å) and 3 Ca (1 at 3.01 and 2 at 3.28 Å)", "Sn": "3 Rh (1 at 2.72 and 2 at 2.75 Å), 4 Sn (1 at 3.02, 2 at 3.24 and 1 at 3.25 Å) and 5 Ca (2 at 3.23, 1 at 3.48 and 2 at 3.52 Å)"}, "shortest_distances_of_other_pairs_Å": {"Ca–Ca": 4.0}, "lowest_mixture_of_other_formulas": [{"formula": "CaRh4Sn6", "space_group": "I-42m", "share_of_atoms": 0.55, "formation_energy_eV_per_atom": -0.597, "structure_is_from": "OQMD"}, {"formula": "CaSn", "space_group": "Cmcm", "share_of_atoms": 0.3, "formation_energy_eV_per_atom": -0.75, "structure_is_from": "the Materials Project"}, {"formula": "CaRhSn", "space_group": "Pnma", "share_of_atoms": 0.15, "formation_energy_eV_per_atom": -0.751, "structure_is_from": "OQMD"}], "energy_above_that_mixture_meV_per_atom": -31}, "structure": {"cell": {"a": 4.374, "b": 10.904, "c": 7.452}, "sites": [["Ca", "4c", 0, 0.0664, 0.25], ["Rh", "4c", 0, 0.7905, 0.25], ["Sn", "8f", 0, 0.3545, 0.0476]], "relaxed_in": "r²SCAN", "before_relaxation": {"source": "a calculated one from the Materials Project", "space_group": "Cmcm", "cell": {"a": 4.382, "b": 10.862, "c": 7.5}, "sites": [["Ca", "4c", 0, 0.0664, 0.25], ["Rh", "4c", 0, 0.7904, 0.25], ["Sn", "8f", 0, 0.3539, 0.0476]]}}, "notes_on_the_results": {"notes": ["The relaxed crystal is itself among the listed phases, one from the Materials Project, and the Materials Project or the COD lists a sample in its space group.", "No lower state came from starting with parallel or opposed spins."]}, "run_times": {"relaxation_and_ground_state": ["r²SCAN single point, 6 runs (8 atoms): from 5 s (192 k-points, light settings) to 47 s (192 k-points, spin-polarised, light settings) on 4 vCPUs, summing to 2.2 min.", "r²SCAN single point, 4 runs (16 atoms, 96 k-points, spin-polarised, light settings): 14 to 41 s each on 16 vCPUs, summing to 1.9 min.", "r²SCAN relaxation (8 atoms, 240 k-points, 6 steps): 21 s on 16 vCPUs (Intel Xeon).", "r²SCAN single point with band energies (8 atoms, 240 k-points, bands at 244 k-points): 13 s on 16 vCPUs (Intel Xeon).", "r²SCAN single point with density of states (8 atoms, 108 k-points, 864-point k-mesh for the density of states): 11 s on 4 vCPUs (AMD EPYC).", "r²SCAN+SOC single point with density of states (8 atoms, 108 k-points, 864-point k-mesh for the density of states): 2.0 min on 16 vCPUs (Intel Xeon).", "Together these used 81 vCPU-minutes."]}}